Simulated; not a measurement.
{"material": "amorphous Ga₀.₅Ge₀.₅O₁.₅N₀.₁₇ on 4H-SiC", "family": "amorphous insulators on GaN and silicon carbide", "design": {"channel": "4H-SiC", "host": "Ge", "guest": "Ga", "share": 0.5, "nitrogen": 0.1}, "what": "one periodic stack of amorphous Ga₀.₅Ge₀.₅O₁.₅N₀.₁₇ and 4H-SiC(0001), with two interfaces", "formula": "Ga21C120Ge21H24N9O72Si120", "method": "Quenched from the melt with the learned potential PET-MAD, and partly relaxed in r²SCAN with the channel's inner planes held. The barriers use this stack's line-up, HSE06 edges for the channel, and dielectric-dependent PBE0 edges for the vibrating glass. The channel is two mirrored halves, whose backs are capped with hydrogen and face each other across a gap.", "check_against_measurements": {"summary": "Barriers for holes were compared with 18 photoemission values from three groups, mostly of simple oxides on GaN. A change of insulator within one group's values was 0.63 eV off, against 1.03 eV for predicting no change, but among the metal oxides alone it was hardly better than predicting no change. Barriers for electrons failed the same check (1.6 eV off, no better than no change), and oxynitrides, the interface's own dipole and the other properties are unchecked.", "properties": {"barrier for holes": {"bar": "missed, with an error in a change of 0.63 eV, where 0.5 was allowed and predicting no change gives 1.03", "least_change_taken_as_resolved": "0.65 eV"}}, "failed": {"barrier for electrons": "an error in a change of 1.63 eV, against a bar of 0.50 and 1.60 for predicting no change"}}, "caveats": ["By our own rule, a cell is partly crystallised if its cations' strongest Bragg peak is over half a perfect crystal's. Glassy ones have 0.15 to 0.4 of it, and some lie between.", "The hybrid's gaps of these glasses can miss those of real films by about 2 eV either way. Silica's is 9.9 eV against a measured 8.9 (Afanas'ev and Stesmans, 2000), and MgO's barriers on GaN are 2.3 eV for holes and 0.1 for electrons, against a measured 1.2 and 2.8 (Supardan and colleagues, 2019)."], "caution": "Some of these results are doubtful; see the notes after them.", "quench_ps": 13.8, "partly_crystallised": false, "strongest_bragg_peak_of_the_cations": 0.244, "barriers_ev": {"electrons": -0.557, "holes": 2.354}, "r2scan_gap_at_one_k_point_ev": 1.767, "largest_force_left_ev_angstrom": 0.107, "structure_from_learned_potential": {"lattice_angstrom": [[9.228, 5.328, 0.0], [-9.228, 5.328, 0.0], [0.0, 0.0, 46.107]], "sites_fractional": [["Si", 0.0042, 0.5091, 0.5946], ["Si", 0.1655, 0.8342, 0.5941], ["Si", 0.0074, 0.0075, 0.5949], ["Si", 0.1685, 0.3395, 0.5941], ["Si", 0.3374, 0.6722, 0.5943], ["Si", 0.3309, 0.1694, 0.5932], ["Si", 0.5008, 0.502, 0.594], ["Si", 0.6685, 0.8395, 0.5963], ["Si", 0.5011, 0.0027, 0.595], ["Si", 0.6621, 0.334, 0.5918], ["Si", 0.8299, 0.6721, 0.5952], ["Si", 0.8393, 0.1775, 0.5939], ["C", 0.1694, 0.6711, 0.5802], ["C", 0.3342, 0.0018, 0.5814], ["C", 0.1681, 0.1725, 0.5797], ["C", 0.3351, 0.5045, 0.5808], ["C", 0.5039, 0.8395, 0.5811], ["C", 0.4977, 0.3347, 0.5792], ["C", 0.6658, 0.673, 0.581], ["C", 0.8365, 0.0059, 0.5825], ["C", 0.6675, 0.168, 0.5807], ["C", 0.8328, 0.5039, 0.5815], ["C", 0.0, 0.8363, 0.581], ["C", 0.0029, 0.3415, 0.5805], ["Si", 0.167, 0.6671, 0.5397], ["Si", 0.3335, 0.9999, 0.54], ["Si", 0.1668, 0.1677, 0.5395], ["Si", 0.3336, 0.5006, 0.54], ["Si", 0.501, 0.8344, 0.5401], ["Si", 0.4992, 0.3336, 0.5391], ["Si", 0.6665, 0.6683, 0.5401], ["Si", 0.8337, 0.0006, 0.5405], ["Si", 0.6665, 0.1661, 0.5396], ["Si", 0.8335, 0.5011, 0.5401], ["Si", 0.9998, 0.8337, 0.5401], ["Si", 0.0006, 0.3349, 0.5397], ["C", 0.1667, 0.5, 0.5262], ["C", 0.3333, 0.8333, 0.5262], ["C", 0.1667, 1.0, 0.5262], ["C", 0.3333, 0.3333, 0.5262], ["C", 0.5, 0.6667, 0.5262], ["C", 0.5, 0.1667, 0.5262], ["C", 0.6667, 0.5, 0.5262], ["C", 0.8333, 0.8333, 0.5262], ["C", 0.6667, 1.0, 0.5262], ["C", 0.8333, 0.3333, 0.5262], ["C", 0.0, 0.6667, 0.5262], ["C", 0.0, 0.1667, 0.5262], ["Si", 0.1667, 0.5, 0.4851], ["Si", 0.3333, 0.8333, 0.4851], ["Si", 0.1667, 1.0, 0.4851], ["Si", 0.3333, 0.3333, 0.4851], ["Si", 0.5, 0.6667, 0.4851], ["Si", 0.5, 0.1667, 0.4851], ["Si", 0.6667, 0.5, 0.4851], ["Si", 0.8333, 0.8333, 0.4851], ["Si", 0.6667, 1.0, 0.4851], ["Si", 0.8333, 0.3333, 0.4851], ["Si", 0.0, 0.6667, 0.4851], ["Si", 0.0, 0.1667, 0.4851], ["C", 0.1667, 0.6667, 0.4715], ["C", 0.3333, 0.0, 0.4715], ["C", 0.1667, 0.1667, 0.4715], ["C", 0.3333, 0.5, 0.4715], ["C", 0.5, 0.8333, 0.4715], ["C", 0.5, 0.3333, 0.4715], ["C", 0.6667, 0.6667, 0.4715], ["C", 0.8333, 0.0, 0.4715], ["C", 0.6667, 0.1667, 0.4715], ["C", 0.8333, 0.5, 0.4715], ["C", 0.0, 0.8333, 0.4715], ["C", 0.0, 0.3333, 0.4715], ["Si", 0.1667, 0.6667, 0.4305], ["Si", 0.3333, 0.0, 0.4305], ["Si", 0.1667, 0.1667, 0.4305], ["Si", 0.3333, 0.5, 0.4305], ["Si", 0.5, 0.8333, 0.4305], ["Si", 0.5, 0.3333, 0.4305], ["Si", 0.6667, 0.6667, 0.4305], ["Si", 0.8333, 0.0, 0.4305], ["Si", 0.6667, 0.1667, 0.4305], ["Si", 0.8333, 0.5, 0.4305], ["Si", 0.0, 0.8333, 0.4305], ["Si", 0.0, 0.3333, 0.4305], ["C", 1.0, 0.5, 0.417], ["C", 0.1667, 0.8333, 0.417], ["C", 0.0, 0.0, 0.417], ["C", 0.1667, 0.3333, 0.417], ["C", 0.3333, 0.6667, 0.417], ["C", 0.3333, 0.1667, 0.417], ["C", 0.5, 0.5, 0.417], ["C", 0.6667, 0.8333, 0.417], ["C", 0.5, 1.0, 0.417], ["C", 0.6667, 0.3333, 0.417], ["C", 0.8333, 0.6667, 0.417], ["C", 0.8333, 0.1667, 0.417], ["Si", 1.0, 0.5, 0.3759], ["Si", 0.1667, 0.8333, 0.3759], ["Si", 0.0, 0.0, 0.3759], ["Si", 0.1667, 0.3333, 0.3759], ["Si", 0.3333, 0.6667, 0.3759], ["Si", 0.3333, 0.1667, 0.3759], ["Si", 0.5, 0.5, 0.3759], ["Si", 0.6667, 0.8333, 0.3759], ["Si", 0.5, 1.0, 0.3759], ["Si", 0.6667, 0.3333, 0.3759], ["Si", 0.8333, 0.6667, 0.3759], ["Si", 0.8333, 0.1667, 0.3759], ["C", 0.1667, 0.6667, 0.3622], ["C", 0.3333, 0.0, 0.3622], ["C", 0.1667, 0.1667, 0.3622], ["C", 0.3333, 0.5, 0.3622], ["C", 0.5, 0.8333, 0.3622], ["C", 0.5, 0.3333, 0.3622], ["C", 0.6667, 0.6667, 0.3622], ["C", 0.8333, 0.0, 0.3622], ["C", 0.6667, 0.1667, 0.3622], ["C", 0.8333, 0.5, 0.3622], ["C", 0.0, 0.8333, 0.3622], ["C", 0.0, 0.3333, 0.3622], ["H", 0.1667, 0.6667, 0.339], ["H", 0.3333, 0.0, 0.339], ["H", 0.1667, 0.1667, 0.339], ["H", 0.3333, 0.5, 0.339], ["H", 0.5, 0.8333, 0.339], ["H", 0.5, 0.3333, 0.339], ["H", 0.6667, 0.6667, 0.339], ["H", 0.8333, 0.0, 0.339], ["H", 0.6667, 0.1667, 0.339], ["H", 0.8333, 0.5, 0.339], ["H", 0.0, 0.8333, 0.339], ["H", 0.0, 0.3333, 0.339], ["Si", 0.0016, 0.5032, 0.999], ["Si", 0.1653, 0.8367, 0.999], ["Si", 0.0001, 0.0023, 0.9993], ["Si", 0.1672, 0.3403, 0.9978], ["Si", 0.3344, 0.6693, 0.0004], ["Si", 0.3329, 0.1685, 0.0017], ["Si", 0.4981, 0.4951, 0.0003], ["Si", 0.667, 0.8311, 0.0013], ["Si", 0.5007, 0.0024, 0.0001], ["Si", 0.6685, 0.3332, 0.0003], ["Si", 0.832, 0.6682, 0.9993], ["Si", 0.8315, 0.1637, 0.9995], ["C", 0.1671, 0.67, 0.0133], ["C", 0.3341, 0.0011, 0.0135], ["C", 0.1663, 0.1715, 0.0129], ["C", 0.3333, 0.5012, 0.0135], ["C", 0.501, 0.8361, 0.0135], ["C", 0.5003, 0.3317, 0.0146], ["C", 0.6644, 0.6644, 0.0141], ["C", 0.8334, 0.9997, 0.0137], ["C", 0.6672, 0.1659, 0.0138], ["C", 0.8351, 0.5022, 0.0128], ["C", 0.9988, 0.8346, 0.0133], ["C", 0.998, 0.3331, 0.0123], ["Si", 0.1663, 0.6673, 0.0542], ["Si", 0.3336, 0.9999, 0.0546], ["Si", 0.1664, 0.1681, 0.0542], ["Si", 0.333, 0.4998, 0.0543], ["Si", 0.5, 0.8338, 0.0546], ["Si", 0.5, 0.3332, 0.055], ["Si", 0.6663, 0.6662, 0.0547], ["Si", 0.8337, 0.0, 0.0546], ["Si", 0.6668, 0.1664, 0.0546], ["Si", 0.8341, 0.5007, 0.0541], ["Si", 0.9996, 0.8333, 0.0542], ["Si", 0.9997, 0.3332, 0.0539], ["C", 0.1667, 0.5, 0.0681], ["C", 0.3333, 0.8333, 0.0681], ["C", 0.1667, 1.0, 0.0681], ["C", 0.3333, 0.3333, 0.0681], ["C", 0.5, 0.6667, 0.0681], ["C", 0.5, 0.1667, 0.0681], ["C", 0.6667, 0.5, 0.0681], ["C", 0.8333, 0.8333, 0.0681], ["C", 0.6667, 1.0, 0.0681], ["C", 0.8333, 0.3333, 0.0681], ["C", 0.0, 0.6667, 0.0681], ["C", 0.0, 0.1667, 0.0681], ["Si", 0.1667, 0.5, 0.1092], ["Si", 0.3333, 0.8333, 0.1092], ["Si", 0.1667, 1.0, 0.1092], ["Si", 0.3333, 0.3333, 0.1092], ["Si", 0.5, 0.6667, 0.1092], ["Si", 0.5, 0.1667, 0.1092], ["Si", 0.6667, 0.5, 0.1092], ["Si", 0.8333, 0.8333, 0.1092], ["Si", 0.6667, 1.0, 0.1092], ["Si", 0.8333, 0.3333, 0.1092], ["Si", 0.0, 0.6667, 0.1092], ["Si", 0.0, 0.1667, 0.1092], ["C", 0.1667, 0.6667, 0.1229], ["C", 0.3333, 0.0, 0.1229], ["C", 0.1667, 0.1667, 0.1229], ["C", 0.3333, 0.5, 0.1229], ["C", 0.5, 0.8333, 0.1229], ["C", 0.5, 0.3333, 0.1229], ["C", 0.6667, 0.6667, 0.1229], ["C", 0.8333, 0.0, 0.1229], ["C", 0.6667, 0.1667, 0.1229], ["C", 0.8333, 0.5, 0.1229], ["C", 0.0, 0.8333, 0.1229], ["C", 0.0, 0.3333, 0.1229], ["Si", 0.1667, 0.6667, 0.1638], ["Si", 0.3333, 0.0, 0.1638], ["Si", 0.1667, 0.1667, 0.1638], ["Si", 0.3333, 0.5, 0.1638], ["Si", 0.5, 0.8333, 0.1638], ["Si", 0.5, 0.3333, 0.1638], ["Si", 0.6667, 0.6667, 0.1638], ["Si", 0.8333, 0.0, 0.1638], ["Si", 0.6667, 0.1667, 0.1638], ["Si", 0.8333, 0.5, 0.1638], ["Si", 0.0, 0.8333, 0.1638], ["Si", 0.0, 0.3333, 0.1638], ["C", 1.0, 0.5, 0.1774], ["C", 0.1667, 0.8333, 0.1774], ["C", 0.0, 0.0, 0.1774], ["C", 0.1667, 0.3333, 0.1774], ["C", 0.3333, 0.6667, 0.1774], ["C", 0.3333, 0.1667, 0.1774], ["C", 0.5, 0.5, 0.1774], ["C", 0.6667, 0.8333, 0.1774], ["C", 0.5, 1.0, 0.1774], ["C", 0.6667, 0.3333, 0.1774], ["C", 0.8333, 0.6667, 0.1774], ["C", 0.8333, 0.1667, 0.1774], ["Si", 1.0, 0.5, 0.2184], ["Si", 0.1667, 0.8333, 0.2184], ["Si", 0.0, 0.0, 0.2184], ["Si", 0.1667, 0.3333, 0.2184], ["Si", 0.3333, 0.6667, 0.2184], ["Si", 0.3333, 0.1667, 0.2184], ["Si", 0.5, 0.5, 0.2184], ["Si", 0.6667, 0.8333, 0.2184], ["Si", 0.5, 1.0, 0.2184], ["Si", 0.6667, 0.3333, 0.2184], ["Si", 0.8333, 0.6667, 0.2184], ["Si", 0.8333, 0.1667, 0.2184], ["C", 0.1667, 0.6667, 0.2321], ["C", 0.3333, 0.0, 0.2321], ["C", 0.1667, 0.1667, 0.2321], ["C", 0.3333, 0.5, 0.2321], ["C", 0.5, 0.8333, 0.2321], ["C", 0.5, 0.3333, 0.2321], ["C", 0.6667, 0.6667, 0.2321], ["C", 0.8333, 0.0, 0.2321], ["C", 0.6667, 0.1667, 0.2321], ["C", 0.8333, 0.5, 0.2321], ["C", 0.0, 0.8333, 0.2321], ["C", 0.0, 0.3333, 0.2321], ["H", 0.1667, 0.6667, 0.2553], ["H", 0.3333, 0.0, 0.2553], ["H", 0.1667, 0.1667, 0.2553], ["H", 0.3333, 0.5, 0.2553], ["H", 0.5, 0.8333, 0.2553], ["H", 0.5, 0.3333, 0.2553], ["H", 0.6667, 0.6667, 0.2553], ["H", 0.8333, 0.0, 0.2553], ["H", 0.6667, 0.1667, 0.2553], ["H", 0.8333, 0.5, 0.2553], ["H", 0.0, 0.8333, 0.2553], ["H", 0.0, 0.3333, 0.2553], ["O", 0.7804, 0.148, 0.7332], ["N", 0.6643, 0.8227, 0.9635], ["O", 0.3152, 0.502, 0.698], ["O", 0.607, 0.5302, 0.6828], ["Ge", 0.0567, 0.3807, 0.796], ["O", 0.6563, 0.1006, 0.8548], ["Ge", 0.5634, 0.8055, 0.767], ["Ga", 0.0196, 0.3013, 0.6559], ["O", 0.2008, 0.2647, 0.8407], ["O", 0.6804, 0.836, 0.8646], ["O", 0.5162, 0.0002, 0.9628], ["O", 0.8451, 0.2074, 0.6297], ["O", 0.4911, 0.2006, 0.917], ["O", 0.9642, 0.3591, 0.8287], ["Ge", 0.9974, 0.5907, 0.852], ["O", 0.4862, 0.3359, 0.8618], ["Ga", 0.3956, 0.8275, 0.6557], ["Ge", 0.425, 0.4281, 0.7003], ["O", 0.5109, 0.0064, 0.6324], ["O", 0.6675, 0.8472, 0.6325], ["O", 0.4648, 0.0767, 0.8068], ["O", 0.8455, 0.4789, 0.7272], ["O", 0.0695, 0.0376, 0.8626], ["Ga", 0.3573, 0.6765, 0.7138], ["Ge", 0.0666, 0.9059, 0.886], ["O", 0.6049, 0.2443, 0.7584], ["O", 0.911, 0.8262, 0.9062], ["Ge", 0.4691, 0.03, 0.9238], ["Ga", 0.8881, 0.0818, 0.7582], ["Ge", 0.4771, 0.2316, 0.8253], ["O", 0.0406, 0.2013, 0.7895], ["O", 0.6889, 0.3225, 0.677], ["O", 0.0678, 0.1798, 0.6754], ["Ge", 0.3002, 0.873, 0.7628], ["O", 0.4839, 0.1, 0.7061], ["O", 0.8165, 0.6704, 0.9639], ["Ge", 0.8613, 0.4556, 0.6896], ["N", 0.9893, 0.4316, 0.7661], ["O", 0.3488, 0.6856, 0.629], ["Ga", 0.2774, 0.1892, 0.8716], ["Ge", 0.5847, 0.0949, 0.7806], ["O", 0.8147, 0.1401, 0.9637], ["N", 0.121, 0.7948, 0.8656], ["O", 0.2455, 0.5024, 0.8003], ["O", 0.1699, 0.8589, 0.9641], ["O", 0.9842, 0.3963, 0.6842], ["O", 0.7311, 0.0787, 0.677], ["O", 0.1703, 0.3679, 0.9622], ["Ga", 0.3423, 0.4141, 0.8178], ["O", 0.3688, 0.2853, 0.6745], ["O", 0.6127, 0.6218, 0.913], ["N", 0.4984, 0.9368, 0.7564], ["O", 0.3073, 0.8881, 0.913], ["Ge", 0.693, 0.4447, 0.8586], ["O", 0.0171, 0.5244, 0.6303], ["Ga", 0.1643, 0.0125, 0.9473], ["O", 0.4171, 0.82, 0.8618], ["Ge", 0.0463, 0.0972, 0.8255], ["Ge", 0.9309, 0.7603, 0.7967], ["N", 0.8548, 0.484, 0.8769], ["O", 0.5313, 0.7934, 0.8052], ["O", 0.2572, 0.808, 0.8], ["Ge", 0.1824, 0.1267, 0.6546], ["O", 0.3252, 0.1659, 0.6287], ["O", 0.7615, 0.7401, 0.7993], ["O", 0.8171, 0.8593, 0.6836], ["Ga", 0.3404, 0.6793, 0.8269], ["O", 0.7604, 0.1494, 0.7902], ["O", 0.3335, 0.1686, 0.9655], ["O", 0.6616, 0.321, 0.9656], ["O", 0.1946, 0.5677, 0.9106], ["N", 0.5064, 0.4853, 0.9631], ["N", 0.5128, 0.8377, 0.6899], ["O", 0.7397, 0.8946, 0.7556], ["O", 0.0189, 0.5126, 0.9635], ["O", 0.8674, 0.0412, 0.8313], ["O", 0.6341, 0.3068, 0.627], ["O", 0.5079, 0.4917, 0.6284], ["Ga", 0.637, 0.7194, 0.829], ["O", 0.0228, 0.0721, 0.7367], ["Ga", 0.6776, 0.1811, 0.6506], ["Ge", 0.1769, 0.5285, 0.9469], ["O", 0.1667, 0.8286, 0.6299], ["Ga", 0.7428, 0.7286, 0.8865], ["Ga", 0.791, 0.6828, 0.6686], ["O", 0.4532, 0.6571, 0.746], ["Ge", 0.6534, 0.6545, 0.9493], ["N", 0.9358, 0.6425, 0.6794], ["Ga", 0.0227, 0.6049, 0.7502], ["Ga", 0.5091, 0.3205, 0.9476], ["Ge", 0.5985, 0.9402, 0.8732], ["Ga", 0.2517, 0.7311, 0.8875], ["O", 0.1617, 0.3364, 0.6292], ["O", 0.2209, 0.7231, 0.738], ["O", 0.0014, 0.7554, 0.7628], ["Ge", 0.677, 0.981, 0.9474], ["O", 0.0713, 0.9452, 0.81], ["O", 0.8232, 0.6765, 0.6298], ["O", 0.2303, 0.7253, 0.6773], ["O", 0.9623, 0.6383, 0.8168], ["O", 0.6688, 0.3435, 0.826], ["O", 0.3307, 0.0843, 0.8468], ["Ge", 0.4414, 0.1793, 0.7345], ["Ga", 0.01, 0.0161, 0.7009], ["Ga", 0.2139, 0.9045, 0.8297], ["O", 0.1729, 0.6012, 0.8515], ["O", 0.4305, 0.3366, 0.7319], ["Ga", 0.6024, 0.0237, 0.7139], ["O", 0.0283, 0.0221, 0.6296], ["N", 0.6119, 0.9896, 0.9118], ["Ge", 0.6848, 0.8967, 0.6694], ["O", 0.4445, 0.5806, 0.8388], ["O", 0.2987, 0.035, 0.7544], ["O", 0.1937, 0.0616, 0.9078], ["O", 0.4136, 0.3121, 0.8006], ["O", 0.1445, 0.991, 0.6808], ["Ga", 0.54, 0.3742, 0.6524], ["Ge", 0.0811, 0.6808, 0.6546], ["Ga", 0.8092, 0.177, 0.8308], ["O", 0.7161, 0.6234, 0.853], ["O", 0.0116, 0.0145, 0.9642], ["O", 0.3302, 0.6694, 0.9649], ["Ga", 0.81, 0.3176, 0.7496]]}, "structure_after_r2scan": {"lattice_angstrom": [[9.228, 5.328, 0.0], [-9.228, 5.328, 0.0], [0.0, 0.0, 46.107]], "sites_fractional": [["Si", 0.0033, 0.506, 0.5945], ["Si", 0.1633, 0.8305, 0.5937], ["Si", 0.0057, 0.0027, 0.594], ["Si", 0.1673, 0.3356, 0.5941], ["Si", 0.3357, 0.669, 0.5943], ["Si", 0.3298, 0.1661, 0.5922], ["Si", 0.4985, 0.5009, 0.5935], ["Si", 0.6671, 0.8348, 0.5954], ["Si", 0.4997, 0.9989, 0.5955], ["Si", 0.6624, 0.3317, 0.5934], ["Si", 0.8287, 0.6682, 0.5949], ["Si", 0.8382, 0.1737, 0.5941], ["C", 0.1684, 0.6684, 0.5801], ["C", 0.3332, 0.999, 0.5815], ["C", 0.167, 0.1693, 0.5795], ["C", 0.3328, 0.5016, 0.5806], ["C", 0.5025, 0.8365, 0.5811], ["C", 0.4983, 0.3328, 0.5798], ["C", 0.6648, 0.6693, 0.5807], ["C", 0.8354, 0.0029, 0.5824], ["C", 0.6663, 0.1658, 0.5815], ["C", 0.8316, 0.5003, 0.5818], ["C", 0.9981, 0.8325, 0.5806], ["C", 0.0017, 0.338, 0.5807], ["Si", 0.1668, 0.6666, 0.5396], ["Si", 0.3334, 0.9992, 0.5399], ["Si", 0.1667, 0.1673, 0.5393], ["Si", 0.333, 0.5002, 0.5398], ["Si", 0.5006, 0.834, 0.54], ["Si", 0.4996, 0.3334, 0.5393], ["Si", 0.6663, 0.6675, 0.5399], ["Si", 0.8336, 0.0002, 0.5404], ["Si", 0.6664, 0.1659, 0.5399], ["Si", 0.8331, 0.5001, 0.5402], ["Si", 0.9994, 0.8328, 0.5398], ["Si", 0.0005, 0.3344, 0.5398], ["C", 0.1667, 0.5, 0.5262], ["C", 0.3333, 0.8333, 0.5262], ["C", 0.1667, 1.0, 0.5262], ["C", 0.3333, 0.3333, 0.5262], ["C", 0.5, 0.6667, 0.5262], ["C", 0.5, 0.1667, 0.5262], ["C", 0.6667, 0.5, 0.5262], ["C", 0.8333, 0.8333, 0.5262], ["C", 0.6667, 1.0, 0.5262], ["C", 0.8333, 0.3333, 0.5262], ["C", 0.0, 0.6667, 0.5262], ["C", 0.0, 0.1667, 0.5262], ["Si", 0.1667, 0.5, 0.4851], ["Si", 0.3333, 0.8333, 0.4851], ["Si", 0.1667, 1.0, 0.4851], ["Si", 0.3333, 0.3333, 0.4851], ["Si", 0.5, 0.6667, 0.4851], ["Si", 0.5, 0.1667, 0.4851], ["Si", 0.6667, 0.5, 0.4851], ["Si", 0.8333, 0.8333, 0.4851], ["Si", 0.6667, 1.0, 0.4851], ["Si", 0.8333, 0.3333, 0.4851], ["Si", 0.0, 0.6667, 0.4851], ["Si", 0.0, 0.1667, 0.4851], ["C", 0.1667, 0.6667, 0.4715], ["C", 0.3333, 0.0, 0.4715], ["C", 0.1667, 0.1667, 0.4715], ["C", 0.3333, 0.5, 0.4715], ["C", 0.5, 0.8333, 0.4715], ["C", 0.5, 0.3333, 0.4715], ["C", 0.6667, 0.6667, 0.4715], ["C", 0.8333, 0.0, 0.4715], ["C", 0.6667, 0.1667, 0.4715], ["C", 0.8333, 0.5, 0.4715], ["C", 0.0, 0.8333, 0.4715], ["C", 0.0, 0.3333, 0.4715], ["Si", 0.1667, 0.6667, 0.4305], ["Si", 0.3333, 0.0, 0.4305], ["Si", 0.1667, 0.1667, 0.4305], ["Si", 0.3333, 0.5, 0.4305], ["Si", 0.5, 0.8333, 0.4305], ["Si", 0.5, 0.3333, 0.4305], ["Si", 0.6667, 0.6667, 0.4305], ["Si", 0.8333, 0.0, 0.4305], ["Si", 0.6667, 0.1667, 0.4305], ["Si", 0.8333, 0.5, 0.4305], ["Si", 0.0, 0.8333, 0.4305], ["Si", 0.0, 0.3333, 0.4305], ["C", 1.0, 0.5, 0.417], ["C", 0.1667, 0.8333, 0.417], ["C", 0.0, 0.0, 0.417], ["C", 0.1667, 0.3333, 0.417], ["C", 0.3333, 0.6667, 0.417], ["C", 0.3333, 0.1667, 0.417], ["C", 0.5, 0.5, 0.417], ["C", 0.6667, 0.8333, 0.417], ["C", 0.5, 1.0, 0.417], ["C", 0.6667, 0.3333, 0.417], ["C", 0.8333, 0.6667, 0.417], ["C", 0.8333, 0.1667, 0.417], ["Si", 1.0, 0.5, 0.3759], ["Si", 0.1667, 0.8333, 0.3759], ["Si", 0.0, 0.0, 0.3759], ["Si", 0.1667, 0.3333, 0.3759], ["Si", 0.3333, 0.6667, 0.3759], ["Si", 0.3333, 0.1667, 0.3759], ["Si", 0.5, 0.5, 0.3759], ["Si", 0.6667, 0.8333, 0.3759], ["Si", 0.5, 1.0, 0.3759], ["Si", 0.6667, 0.3333, 0.3759], ["Si", 0.8333, 0.6667, 0.3759], ["Si", 0.8333, 0.1667, 0.3759], ["C", 0.1667, 0.6667, 0.3622], ["C", 0.3333, 0.0, 0.3622], ["C", 0.1667, 0.1667, 0.3622], ["C", 0.3333, 0.5, 0.3622], ["C", 0.5, 0.8333, 0.3622], ["C", 0.5, 0.3333, 0.3622], ["C", 0.6667, 0.6667, 0.3622], ["C", 0.8333, 0.0, 0.3622], ["C", 0.6667, 0.1667, 0.3622], ["C", 0.8333, 0.5, 0.3622], ["C", 0.0, 0.8333, 0.3622], ["C", 0.0, 0.3333, 0.3622], ["H", 0.1667, 0.6667, 0.339], ["H", 0.3333, 0.0, 0.339], ["H", 0.1667, 0.1667, 0.339], ["H", 0.3333, 0.5, 0.339], ["H", 0.5, 0.8333, 0.339], ["H", 0.5, 0.3333, 0.339], ["H", 0.6667, 0.6667, 0.339], ["H", 0.8333, 0.0, 0.339], ["H", 0.6667, 0.1667, 0.339], ["H", 0.8333, 0.5, 0.339], ["H", 0.0, 0.8333, 0.339], ["H", 0.0, 0.3333, 0.339], ["Si", 0.0011, 0.5003, 0.9992], ["Si", 0.1655, 0.8333, 0.9991], ["Si", 0.9998, 0.9994, 0.9994], ["Si", 0.1665, 0.3362, 0.9986], ["Si", 0.3338, 0.6663, 0.0006], ["Si", 0.3322, 0.1656, 0.0019], ["Si", 0.4963, 0.4912, 0.0007], ["Si", 0.6669, 0.8281, 0.0017], ["Si", 0.5009, 0.9996, 0.0002], ["Si", 0.6682, 0.3305, 0.0004], ["Si", 0.832, 0.6651, 0.9997], ["Si", 0.8314, 0.1614, 0.9998], ["C", 0.1668, 0.6674, 0.0134], ["C", 0.3342, 0.9986, 0.0133], ["C", 0.1658, 0.1683, 0.0131], ["C", 0.3329, 0.4987, 0.0138], ["C", 0.5006, 0.8334, 0.0135], ["C", 0.4996, 0.3287, 0.0147], ["C", 0.6639, 0.6614, 0.0143], ["C", 0.8335, 0.9974, 0.0138], ["C", 0.6671, 0.1637, 0.0138], ["C", 0.8347, 0.4996, 0.0129], ["C", 0.999, 0.8321, 0.0133], ["C", 0.9976, 0.3307, 0.0126], ["Si", 0.1662, 0.6669, 0.0543], ["Si", 0.3338, 0.9995, 0.0546], ["Si", 0.1663, 0.1675, 0.0544], ["Si", 0.333, 0.4994, 0.0545], ["Si", 0.4998, 0.8334, 0.0547], ["Si", 0.4998, 0.3325, 0.055], ["Si", 0.6661, 0.6657, 0.0549], ["Si", 0.8338, 0.9996, 0.0546], ["Si", 0.6667, 0.166, 0.0546], ["Si", 0.8341, 0.5002, 0.0542], ["Si", 0.9996, 0.8328, 0.0542], ["Si", 0.9993, 0.3326, 0.054], ["C", 0.1667, 0.5, 0.0681], ["C", 0.3333, 0.8333, 0.0681], ["C", 0.1667, 1.0, 0.0681], ["C", 0.3333, 0.3333, 0.0681], ["C", 0.5, 0.6667, 0.0681], ["C", 0.5, 0.1667, 0.0681], ["C", 0.6667, 0.5, 0.0681], ["C", 0.8333, 0.8333, 0.0681], ["C", 0.6667, 1.0, 0.0681], ["C", 0.8333, 0.3333, 0.0681], ["C", 0.0, 0.6667, 0.0681], ["C", 0.0, 0.1667, 0.0681], ["Si", 0.1667, 0.5, 0.1092], ["Si", 0.3333, 0.8333, 0.1092], ["Si", 0.1667, 1.0, 0.1092], ["Si", 0.3333, 0.3333, 0.1092], ["Si", 0.5, 0.6667, 0.1092], ["Si", 0.5, 0.1667, 0.1092], ["Si", 0.6667, 0.5, 0.1092], ["Si", 0.8333, 0.8333, 0.1092], ["Si", 0.6667, 1.0, 0.1092], ["Si", 0.8333, 0.3333, 0.1092], ["Si", 0.0, 0.6667, 0.1092], ["Si", 0.0, 0.1667, 0.1092], ["C", 0.1667, 0.6667, 0.1229], ["C", 0.3333, 0.0, 0.1229], ["C", 0.1667, 0.1667, 0.1229], ["C", 0.3333, 0.5, 0.1229], ["C", 0.5, 0.8333, 0.1229], ["C", 0.5, 0.3333, 0.1229], ["C", 0.6667, 0.6667, 0.1229], ["C", 0.8333, 0.0, 0.1229], ["C", 0.6667, 0.1667, 0.1229], ["C", 0.8333, 0.5, 0.1229], ["C", 0.0, 0.8333, 0.1229], ["C", 0.0, 0.3333, 0.1229], ["Si", 0.1667, 0.6667, 0.1638], ["Si", 0.3333, 0.0, 0.1638], ["Si", 0.1667, 0.1667, 0.1638], ["Si", 0.3333, 0.5, 0.1638], ["Si", 0.5, 0.8333, 0.1638], ["Si", 0.5, 0.3333, 0.1638], ["Si", 0.6667, 0.6667, 0.1638], ["Si", 0.8333, 0.0, 0.1638], ["Si", 0.6667, 0.1667, 0.1638], ["Si", 0.8333, 0.5, 0.1638], ["Si", 0.0, 0.8333, 0.1638], ["Si", 0.0, 0.3333, 0.1638], ["C", 1.0, 0.5, 0.1774], ["C", 0.1667, 0.8333, 0.1774], ["C", 0.0, 0.0, 0.1774], ["C", 0.1667, 0.3333, 0.1774], ["C", 0.3333, 0.6667, 0.1774], ["C", 0.3333, 0.1667, 0.1774], ["C", 0.5, 0.5, 0.1774], ["C", 0.6667, 0.8333, 0.1774], ["C", 0.5, 1.0, 0.1774], ["C", 0.6667, 0.3333, 0.1774], ["C", 0.8333, 0.6667, 0.1774], ["C", 0.8333, 0.1667, 0.1774], ["Si", 1.0, 0.5, 0.2184], ["Si", 0.1667, 0.8333, 0.2184], ["Si", 0.0, 0.0, 0.2184], ["Si", 0.1667, 0.3333, 0.2184], ["Si", 0.3333, 0.6667, 0.2184], ["Si", 0.3333, 0.1667, 0.2184], ["Si", 0.5, 0.5, 0.2184], ["Si", 0.6667, 0.8333, 0.2184], ["Si", 0.5, 1.0, 0.2184], ["Si", 0.6667, 0.3333, 0.2184], ["Si", 0.8333, 0.6667, 0.2184], ["Si", 0.8333, 0.1667, 0.2184], ["C", 0.1667, 0.6667, 0.2321], ["C", 0.3333, 0.0, 0.2321], ["C", 0.1667, 0.1667, 0.2321], ["C", 0.3333, 0.5, 0.2321], ["C", 0.5, 0.8333, 0.2321], ["C", 0.5, 0.3333, 0.2321], ["C", 0.6667, 0.6667, 0.2321], ["C", 0.8333, 0.0, 0.2321], ["C", 0.6667, 0.1667, 0.2321], ["C", 0.8333, 0.5, 0.2321], ["C", 0.0, 0.8333, 0.2321], ["C", 0.0, 0.3333, 0.2321], ["H", 0.1667, 0.6667, 0.2553], ["H", 0.3333, 0.0, 0.2553], ["H", 0.1667, 0.1667, 0.2553], ["H", 0.3333, 0.5, 0.2553], ["H", 0.5, 0.8333, 0.2553], ["H", 0.5, 0.3333, 0.2553], ["H", 0.6667, 0.6667, 0.2553], ["H", 0.8333, 0.0, 0.2553], ["H", 0.6667, 0.1667, 0.2553], ["H", 0.8333, 0.5, 0.2553], ["H", 0.0, 0.8333, 0.2553], ["H", 0.0, 0.3333, 0.2553], ["O", 0.7879, 0.1135, 0.7334], ["N", 0.6651, 0.8172, 0.9638], ["O", 0.3197, 0.4756, 0.7016], ["O", 0.597, 0.4946, 0.6816], ["Ge", 0.07, 0.3492, 0.7958], ["O", 0.6679, 0.0723, 0.8546], ["Ge", 0.5826, 0.7812, 0.7691], ["Ga", 0.0189, 0.2834, 0.6557], ["O", 0.2136, 0.2296, 0.8411], ["O", 0.6928, 0.8107, 0.8657], ["O", 0.5191, 0.9944, 0.9625], ["O", 0.8444, 0.1998, 0.6302], ["O", 0.4899, 0.1876, 0.9177], ["O", 0.9777, 0.3315, 0.8287], ["Ge", 0.009, 0.5528, 0.8522], ["O", 0.4992, 0.2993, 0.8623], ["Ga", 0.3926, 0.8146, 0.6567], ["Ge", 0.4272, 0.3983, 0.7019], ["O", 0.5094, 0.9997, 0.6332], ["O", 0.6653, 0.8359, 0.6315], ["O", 0.4866, 0.0498, 0.8068], ["O", 0.867, 0.459, 0.7275], ["O", 0.0796, 0.9997, 0.8623], ["Ga", 0.378, 0.6549, 0.7162], ["Ge", 0.0801, 0.8746, 0.8872], ["O", 0.6209, 0.2179, 0.7572], ["O", 0.925, 0.7953, 0.9074], ["Ge", 0.4724, 0.0182, 0.9236], ["Ga", 0.9033, 0.0559, 0.7591], ["Ge", 0.4903, 0.199, 0.8255], ["O", 0.0553, 0.17, 0.7901], ["O", 0.7028, 0.2908, 0.6816], ["O", 0.0592, 0.1557, 0.6753], ["Ge", 0.3188, 0.8471, 0.7643], ["O", 0.4825, 0.0661, 0.7066], ["O", 0.8161, 0.6652, 0.9643], ["Ge", 0.8726, 0.4381, 0.6892], ["N", 0.0055, 0.399, 0.7652], ["O", 0.3464, 0.6786, 0.6291], ["Ga", 0.2897, 0.1555, 0.8717], ["Ge", 0.605, 0.0724, 0.7799], ["O", 0.816, 0.1369, 0.9639], ["N", 0.1295, 0.7608, 0.866], ["O", 0.2583, 0.4702, 0.8009], ["O", 0.1725, 0.8541, 0.964], ["O", 0.0046, 0.3903, 0.684], ["O", 0.73, 0.0533, 0.6765], ["O", 0.1695, 0.3594, 0.9629], ["Ga", 0.3539, 0.3801, 0.818], ["O", 0.3556, 0.2571, 0.6758], ["O", 0.6168, 0.614, 0.9138], ["N", 0.5156, 0.9094, 0.7573], ["O", 0.3157, 0.872, 0.9115], ["Ge", 0.7051, 0.4124, 0.859], ["O", 0.0166, 0.5206, 0.6301], ["Ga", 0.1641, 0.0066, 0.948], ["O", 0.4293, 0.7895, 0.8629], ["Ge", 0.0568, 0.0625, 0.8261], ["Ge", 0.9379, 0.7226, 0.7972], ["N", 0.8664, 0.4459, 0.877], ["O", 0.5413, 0.7594, 0.807], ["O", 0.2709, 0.7798, 0.8008], ["Ge", 0.1755, 0.1066, 0.6544], ["O", 0.3277, 0.1681, 0.6284], ["O", 0.7642, 0.6895, 0.8012], ["O", 0.8081, 0.8293, 0.6834], ["Ga", 0.3537, 0.6447, 0.8284], ["O", 0.7789, 0.1241, 0.7904], ["O", 0.331, 0.1654, 0.9656], ["O", 0.6607, 0.317, 0.9657], ["O", 0.1967, 0.5493, 0.9114], ["N", 0.5051, 0.4793, 0.9635], ["N", 0.5116, 0.8118, 0.6899], ["O", 0.7635, 0.8677, 0.7617], ["O", 0.0187, 0.5075, 0.9637], ["O", 0.8793, 0.0122, 0.832], ["O", 0.6352, 0.3059, 0.6293], ["O", 0.4995, 0.4919, 0.6283], ["Ga", 0.6475, 0.6861, 0.8309], ["O", 0.029, 0.0434, 0.7354], ["Ga", 0.6769, 0.1675, 0.6515], ["Ge", 0.1759, 0.5185, 0.948], ["O", 0.1628, 0.8251, 0.6294], ["Ga", 0.7558, 0.7041, 0.8881], ["Ga", 0.778, 0.6491, 0.6679], ["O", 0.4801, 0.6356, 0.7468], ["Ge", 0.6521, 0.6479, 0.9503], ["N", 0.9288, 0.6211, 0.6789], ["Ga", 0.0402, 0.5758, 0.7506], ["Ga", 0.5073, 0.3133, 0.9481], ["Ge", 0.6093, 0.9151, 0.8744], ["Ga", 0.2629, 0.709, 0.8878], ["O", 0.1615, 0.3271, 0.6293], ["O", 0.2403, 0.6959, 0.7396], ["O", 0.0114, 0.7206, 0.7636], ["Ge", 0.6822, 0.9765, 0.9479], ["O", 0.0764, 0.9086, 0.8102], ["O", 0.8223, 0.6725, 0.6296], ["O", 0.2254, 0.7226, 0.6771], ["O", 0.9778, 0.6065, 0.8173], ["O", 0.682, 0.3175, 0.8258], ["O", 0.3407, 0.0492, 0.8464], ["Ge", 0.4508, 0.151, 0.7354], ["Ga", 0.0019, 0.9866, 0.6994], ["Ga", 0.218, 0.868, 0.8301], ["O", 0.1869, 0.5705, 0.8519], ["O", 0.4387, 0.3072, 0.7328], ["Ga", 0.6098, 0.0001, 0.7129], ["O", 0.0283, 0.0125, 0.6288], ["N", 0.6184, 0.9799, 0.9119], ["Ge", 0.6813, 0.8722, 0.6684], ["O", 0.455, 0.5443, 0.84], ["O", 0.3134, 0.007, 0.7563], ["O", 0.2005, 0.0401, 0.9079], ["O", 0.4245, 0.2777, 0.8008], ["O", 0.1371, 0.9646, 0.6789], ["Ga", 0.5016, 0.3474, 0.6478], ["Ge", 0.0789, 0.6773, 0.654], ["Ga", 0.8222, 0.1489, 0.8311], ["O", 0.7256, 0.5915, 0.8557], ["O", 0.0108, 0.0093, 0.964], ["O", 0.329, 0.6633, 0.9651], ["Ga", 0.8282, 0.2912, 0.7471]]}, "definitions": "The barrier for holes is the channel's valence edge less the insulator's, and that for electrons is the insulator's conduction edge less the channel's. By our own rule, the glass's valence edge passes over one filled level for every 20 anions, which in oxides usually puts it 0.2 to 0.7 eV under the highest, and with nitrogen can put it further. Its conduction edge passes over up to as many empty levels that are spread over fewer than ten atoms.", "notes_on_the_results": {"known_limit": "Against 12 measured cases on GaN and SiC, ten of this method's conduction edges were within about 0.8 eV, as often high as low. MgO's was about 3 eV too low, and that of an oxide of Al and Ti 1.5 eV too high. So a change in the barrier for electrons between insulators was no better than predicting none. "}, "run_times": ["r²SCAN and HSE06 on the channel's crystal (8 atoms): 8 s on 16 vCPUs (Intel Xeon).", "melt, quench and vibrations of the glass with PET-MAD, 6 runs (117 atoms): 1,190 to 2,198 s each on 4 vCPUs (AMD EPYC, Intel Xeon).", "r²SCAN relaxation of the glass in the DFT code, 6 runs (117 atoms): 355 to 1,028 s each on 16 vCPUs (Intel Xeon).", "levels of the glass in the DFT code, once with HSE06 and twice with dielectric-dependent PBE0, 6 runs (117 atoms): 495 to 1,225 s each on 16 vCPUs (Intel Xeon).", "melt and quench of the insulator on the channel with PET-MAD, 10 runs (291 atoms): 670 to 5,398 s each on 16 vCPUs (AMD EPYC, Intel Xeon).", "r²SCAN relaxation of the stack in the DFT code, 10 runs (387 atoms): 245 to 1,407 s each on 16 vCPUs (Intel Xeon)."]}